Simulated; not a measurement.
{"formula": "FeSi", "space_group": "Pm-3m", "property": "Raman spectrum", "method": {"name": "harmonic modes at Γ, from force constants by perturbation theory in r²SCAN", "program": "Our DFT code, with our own scripts for the modes and their symmetries", "known_error": "In our tests on 8 metals, half of 23 measured Raman lines were met within 2.1%, but three were 13 to 15% off."}, "notes": ["The k-points can move a metal's low modes far: in our tests a denser mesh raised one by half in one metal, and made a large imaginary one real in another.", "The remaining notes are on the crystal's structure and ground state.", "r²SCAN puts the magnetic metals Cr, Fe and Co too low in energy beside many of their compounds, so one that has been made can seem unstable, most of all where that element is among its competing phases."], "values": {"lines_allowed_by_symmetry": 0, "strongest_line_cm-1": null, "strongest_line_percent_of_area": null, "strongest_line_efficiency_1e-9_per_cm_per_sr": 0, "total_efficiency_1e-9_per_cm_per_sr": 0, "lines": [], "optical_modes_by_where_symmetry_allows_them": {"infrared": "T1u"}}, "structure": {"cell": {"a": 2.727}, "sites": [["Fe", "1a", 0, 0, 0], ["Si", "1b", 0.5, 0.5, 0.5]], "relaxed_in": "r²SCAN", "starting_structure": "a calculated one from the Materials Cloud three-dimensional crystals database, as copied in the data set Massive Atomic Diversity"}, "ground_state": {"method": "r²SCAN", "program": "our DFT code", "energy_above_hull_meV_per_atom": 7, "magnetic_order": "none"}, "repeats": [{"of": "the Raman spectrum", "report": ["Where the record gives no value, any figure that this repeat has for it isn't a value either.", "The force constants were calculated again, by displacements in VASP with r²SCAN, on the first calculation's structure, with no atom relaxed again. The highest mode lies at 336 cm⁻¹. There is no Raman line."]}], "notes_on_the_results": {"notes": ["There is no first-order Raman line. Weaker scattering by pairs of phonons isn't calculated.", "A separate calculation of its harmonic spectrum, by frozen waves, found no imaginary mode at its own wavevectors.", "The remaining notes are on the crystal's structure and ground state.", "The crystal lies 7 meV per atom above another structure of this formula, one from the Materials Project in space group P2_13."]}, "run_times": {"this_property": ["Our DFT code, r²SCAN DFPT Γ-point phonons with their ground state (2 atoms, 9,826 k-points): 15 s on 16 vCPUs (AMD EPYC)."]}}